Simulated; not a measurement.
{"formula": "Tl4MnI7", "space_group": "P2_1/m", "property": "magnetic ground state among collinear orders", "method": {"name": "r²SCAN+U+rVV10 (U = 1.7 eV on Mn)", "program": "dft", "known_error": "On oxides and halides with a U in our tests, it told rightly whether a magnet has a net moment or is an antiferromagnet in 158 of 184, missed measured ordered moments by 0.3 μB on average, and gave an order to 10 of 11 that really have none. Its competing phases and elements may have used any of our builds. Put on one zero, their energies agreed within 0.13 meV per atom in nine of ten, but about one magnetic run in fifty ended in another state."}, "notes": ["The moments are spins alone, and a site's is that within a sphere whose radius is about 0.4 of its atom's shortest bond.", "The values with spin–orbit coupling rest on a further run, with no atom moved and the spins started along c. All the others leave it out.", "The polarisation is averaged over about 0.1 eV.", "Moments that are too large can reverse the polarisation's sign, as they do in iron."], "caution": "Some of these results are doubtful; see the notes after them.", "structure": {"cell": {"a": 13.18, "b": 4.65, "c": 16.563, "beta": 101.5}, "sites": [["Tl", "2e", 0.1403, 0.25, 0.0015], ["Tl", "2e", 0.218, 0.25, 0.2749], ["Tl", "2e", 0.7606, 0.25, 0.2197], ["Tl", "2e", 0.8535, 0.25, 0.5087], ["Mn", "2e", 0.4924, 0.25, 0.6974], ["I", "2e", 0.0068, 0.25, 0.3691], ["I", "2e", 0.289, 0.25, 0.6257], ["I", "2e", 0.3307, 0.25, 0.9249], ["I", "2e", 0.4844, 0.25, 0.2075], ["I", "2e", 0.6254, 0.25, 0.5938], ["I", "2e", 0.7646, 0.25, 0.8725], ["I", "2e", 0.9709, 0.25, 0.1221]], "relaxed_in": "r²SCAN+U+rVV10 (U = 1.7 eV on Mn)", "starting_structure": "a calculated one from the Alexandria database"}, "values": {"magnetic_order": "ferromagnetic", "kind_of_order_is_decided_in_this_method": false, "net_moment_μB_per_formula_unit": 4.98, "magnetisation_T": 0.12, "site_moments_μB": {"Mn": 4.52}, "spin_polarisation_at_fermi_level_percent": 3, "with_spin_orbit": {"sizes_of_spin_moments_μB": {"Mn": 4.52}, "net_spin_moment_μB_per_formula_unit": 4.97}, "without_it_on_the_same_k_points": {"sizes_of_spin_moments_μB": {"Mn": 4.52}, "net_spin_moment_μB_per_formula_unit": 4.98}}, "ground_state": {"method": "r²SCAN+U+rVV10", "program": "dft", "energy_above_hull_meV_per_atom": 92}, "notes_on_the_results": {"notes": ["By their coarse meshes of k-points, the list's energies can be several meV off.", "The runs in the list of orders had another structure, spin state or filling of the orbitals than the ground state, so their energies don't measure the coupling of its spins.", "The crystal's relaxation began in space group C2/m with 12 atoms in the primitive cell, and didn't keep that symmetry.", "The magnetic order is undecided, since the lowest states are too close to rank with confidence. One of them has opposed spins and no net moment, and the values are for another.", "This is the lowest state found from 17 collinear starts. The list's distances and energies, per Mn, are from rougher runs with fewer k-points, on one structure from earlier in the search, far from the final one. With the two compared states relaxed and with the full k-points, the best other state (spins opposed in none of the pairs at 4.65 Å, half at 8.60 Å and none at 13.18 Å) lies within 0.1 meV per Mn of it. The list leaves out further states, from +3.4 up.", "Parallel spins gain 253 meV per Mn by a distortion that changes the crystal's symmetry, to which an opposed order led, and the comparison allows for that.", "The electrons with a U may settle in several states, and this is the lowest that a search found in this cell.", "The ground state's Fermi level lies about 0.2 eV below a gap of about 2.2 eV, with 2 holes between them for every 24 atoms. It isn't a half-metal: the minority spin has a gap of 2.25 eV, but the Fermi level lies 0.24 eV below it.", "The crystal comes out as a metal with its U, which suits insulators: a U favours moments, and an order of charges or orbitals that would open a gap can be missed."]}}